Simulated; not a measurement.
{"formula": "CoPt3", "space_group": "Pmmm", "property": "magnetic ground state among collinear orders", "method": {"name": "r²SCAN", "program": "dft", "known_error": "On metals of V to Ni other than oxides and halides in our tests, it told rightly whether a magnet has a net moment or is an antiferromagnet in 82 of 96, made strong magnets' net moments 14% too large on average, and gave moments to 13 of 22 that have no magnetic order. Its competing phases and elements may have used any of our builds. Put on one zero, their energies agreed within 0.13 meV per atom in nine of ten, but about one magnetic run in fifty ended in another state."}, "notes": ["The moments are spins alone, and a site's is that within a sphere whose radius is about 0.4 of its atom's shortest bond.", "A label such as Pt1 counts that element's sites, in the structure's order.", "The values with spin–orbit coupling rest on a further run, with no atom moved and the spins started along c. All the others leave it out.", "Moments that are too large can reverse the polarisation's sign, as they do in iron.", "r²SCAN puts the magnetic metals Cr, Fe and Co too low in energy beside many of their compounds, so one that has been made can seem unstable, most of all where that element is among its competing phases.", "In our tests r²SCAN made most magnetic metals' net moments too large, a few by over half. A weak moment can be several times too large, and even a large one may not be real."], "caution": "Some of these results are doubtful; see the notes after them.", "values": {"magnetic_order": "ferromagnetic", "kind_of_order_is_decided_in_this_method": true, "net_moment_μB_per_formula_unit": 3.15, "magnetisation_T": 0.64, "site_moments_μB": {"Co": 2.28, "Pt1": 0.31, "Pt2": 0.36}, "spin_polarisation_at_fermi_level_percent": -40, "with_spin_orbit": {"sizes_of_spin_moments_μB": {"Co": 2.26, "Pt": 0.3}, "net_spin_moment_μB_per_formula_unit": 3.0}, "without_it_on_the_same_k_points": {"sizes_of_spin_moments_μB": {"Co": 2.28, "Pt": 0.36}, "net_spin_moment_μB_per_formula_unit": 3.19}, "list_of_orders": [{"order": "parallel spins", "energy_meV_per_magnetic_atom": 0}, {"order": "spins opposed in none of the Co–Co pairs at 2.72 Å, none at 3.86 Å and all at 5.51 Å", "energy_meV_per_magnetic_atom": 19.2}, {"order": "spins opposed in none of the Co–Co pairs at 2.72 Å, none at 3.86 Å and half at 5.51 Å", "energy_meV_per_magnetic_atom": 31}, {"order": "spins opposed in none of the Co–Co pairs at 2.72 Å, all at 3.86 Å and all at 5.51 Å", "energy_meV_per_magnetic_atom": 63}, {"order": "spins opposed in all of the Co–Co pairs at 2.72 Å, all at 3.86 Å and none at 5.51 Å", "energy_meV_per_magnetic_atom": 103}]}, "measured": ["Measured on CoPt3 (Pm-3m): ordered moment 1.64 μB (for Co, polarized neutron diffraction).", "Measured on CoPt3 (L1_2 ordered, Pm-3m): ordered moment 1.64 μB (for Co, bulk, chemically ordered, polarized neutron scattering).", "Measured on CoPt3 (Cu3Au type, Pm-3m): ordered moment 1.64 μB (for Co, atomically ordered).", "Measured on CoPt3 (Pm-3m): saturation magnetisation 0.377 T.", "Measured on Co0.25Pt0.75 (Pm-3m): saturation moment per atom 0.7 μB."], "structure": {"cell": {"a": 2.719, "b": 3.862, "c": 5.502}, "sites": [["Co", "1a", 0, 0, 0], ["Pt", "1c", 0, 0, 0.5], ["Pt", "2t", 0.5, 0.5, 0.2396]], "relaxed_in": "r²SCAN", "starting_structure": "a calculated one from the Alexandria database"}, "ground_state": {"method": "r²SCAN", "program": "dft", "energy_above_hull_meV_per_atom": 54}, "notes_on_the_results": {"notes": ["By their coarse meshes of k-points, the list's energies can be several meV off.", "The polarisation is averaged over about 0.1 eV, and is negative since it favours the minority spin.", "The crystal lies 54 meV per atom above another structure of this formula, a measured one (COD 1524398) in space group Pm-3m.", "This is the lowest state found from 13 collinear starts. The list's distances and energies, per Co, are from rougher runs with fewer k-points, on the structure relaxed from parallel spins. With the two compared states relaxed and with the full k-points, the best other state lies 23 meV per Co higher. The list leaves out further states, from +81 up."]}}